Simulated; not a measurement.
{"formula": "TiSnSe4", "space_group": "P2/m", "property": "lattice thermal conductivity", "of": {"temperature_K": 300}, "method": {"name": "harmonic phonons by finite displacements in r²SCAN+rVV10", "program": "Our DFT code for the forces and phonopy 4.13 for the interpolation, with our own scripts for the force constants and sums", "known_error": "In our tests of r²SCAN, 11 of 136 crystals with a measured structure had an imaginary mode, and in 7 crystals whose lowest mode was at 20i to 73i cm⁻¹, VASP's lay within 9 cm⁻¹ of it."}, "notes": ["The electrons are smeared by 0.15 eV, which weakens any anomaly that comes from the Fermi surface.", "In a metal an imaginary mode can depend on the functional: in our test on a compound without moments, one of about 70i cm⁻¹ in r²SCAN was a real 75 in PBEsol.", "The k-points can move a metal's low modes far: in our tests a denser mesh raised one by half in one metal, and made a large imaginary one real in another.", "The values leave out spin–orbit coupling."], "caution": "Some of these results are doubtful; see the notes after them.", "structure": {"cell": {"a": 6.558, "b": 3.678, "c": 6.522, "beta": 109.86}, "sites": [["Ti", "1a", 0, 0, 0], ["Sn", "1e", 0.5, 0.5, 0], ["Se", "2m", 0.2338, 0, 0.7486], ["Se", "2n", 0.2348, 0.5, 0.2457]], "relaxed_in": "r²SCAN+rVV10", "starting_structure": "a calculated one from the Alexandria database"}, "values": {"conductivity_W_per_m_K": null}, "ground_state": {"method": "r²SCAN+rVV10", "program": "our DFT code", "energy_above_hull_meV_per_atom": 69, "magnetic_order": "none"}, "notes_on_the_results": {"notes": ["No conductivity was calculated, since the Boltzmann equation needs every phonon to be real.", "The imaginary modes weren't calculated again with more k-points, although too few can make one where the bands are steep.", "There are imaginary modes at 4 of the 8 wavevectors that were calculated. The lowest calculated mode is 61i cm⁻¹ at Γ. It has 90% of its kinetic energy on Ti, and moves the atoms mostly along b. Ti moves furthest. So the crystal, as calculated, would distort at 0 K, unless zero-point motion prevents it. Heat can make such a structure stable, which harmonic phonons can't show."]}, "run_times": {"this_property": ["Our DFT code, r²SCAN+rVV10 single point, 59 runs: from 13 s (6 atoms, 640 k-points) to 49 s (12 atoms, 320 k-points) on 16 vCPUs (AMD EPYC), summing to 32 min.", "phonopy, phonon spectrum and thermal properties from given force constants (6 atoms): 1 s on 4 vCPUs (Intel Xeon).", "phonopy, phonon density of states from given force constants (6 atoms): 1 s on 4 vCPUs (Intel Xeon).", "Together these used 8.6 vCPU-hours."]}}